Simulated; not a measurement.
{"formula": "La2Au4Ga3Bi", "space_group": "P-4m2", "property": "relaxed structure and formation energy", "method": {"name": "r²SCAN", "program": "dft", "known_error": "On alloys and other crystals with few anions or none in our tests, it missed measured formation enthalpies by 0.05 eV per atom and volumes by 1.5% on average. Its competing phases and elements may have used any of our builds. Put on one zero, their energies agreed within 0.13 meV per atom in nine of ten, but about one magnetic run in fifty ended in another state."}, "notes": ["A learned potential took the relaxation's first steps, and DFT finished it. No distortion of lower symmetry was looked for, except any that an order of spins or orbitals brings, so the crystal may be unstable against one.", "The values with spin–orbit coupling rest on a further run, with no atom moved. All the others leave it out.", "The hull is built from a list of measured and predicted phases of these elements, in the same method. Most of those were relaxed by a learned potential and then loosely by DFT, which in a few left the potential's cell as it was.", "In our tests the cohesive energies of 22 transition metals missed by 0.4 eV per atom on average, and a compound carries its elements' errors in proportion.", "Without spin–orbit coupling, which lowers free atoms of Tl, Pb, Bi and Po, the cohesive energy is too high.", "The states at the Fermi level are averaged over about 0.1 eV.", "A label such as Au1 counts that element's sites, in the structure's order.", "Our list of phases has no other structure of this formula, so none was compared."], "values": {"formation_energy_eV_per_atom": -0.671, "energy_above_hull_meV_per_atom": 67, "cohesive_energy_eV_per_atom": 3.91, "band_gap_eV": 0.0, "states_at_fermi_level_per_eV_per_atom": 0.47, "unenhanced_sommerfeld_coefficient_mJ_per_K2_per_mol_of_atoms": 1.11, "density_g_per_cm3": 10.97, "volume_Å3_per_atom": 22.45, "magnetic_order": "none", "formation_energy_with_spin_orbit_eV_per_atom": -0.678, "band_gap_with_spin_orbit_eV": 0.0, "states_at_fermi_level_with_spin_orbit_per_eV_per_atom": 0.45, "dimensions_of_bonding": 3, "is_polar": false, "nearest_neighbours_Å": {"Au–Ga": 2.49, "Au–Bi": 2.86, "La–Au": 3.4}, "neighbours": {"La": "8 Au (4 at 3.40 and 4 at 3.42 Å), 6 Ga (4 at 3.40 and 2 at 3.75 Å) and 2 Bi at 3.75 Å", "Au1 and Au2": "4 Ga at 2.61 Å, 4 Au at 3.16 Å and 4 La at 3.42 Å [distorted cuboctahedron]", "Au3": "3 Ga (1 at 2.49 and 2 at 2.86 Å), 2 Bi at 2.86 Å and 4 La at 3.40 Å", "Ga1": "4 Au at 2.86 Å, 4 Bi at 3.16 Å and 4 La at 3.75 Å [distorted cuboctahedron]", "Ga2": "5 Au (1 at 2.49 and 4 at 2.61 Å) and 4 La at 3.40 Å", "Bi": "4 Au at 2.86 Å, 4 Ga at 3.16 Å and 4 La at 3.75 Å [distorted cuboctahedron]"}, "lowest_mixture_of_other_formulas": [{"formula": "LaAu3Ga3", "space_group": "Pmmn", "share_of_atoms": 0.408, "formation_energy_eV_per_atom": -0.613, "structure_is_by_analogy": true}, {"formula": "La3Au3Bi4", "space_group": "I-43d", "share_of_atoms": 0.25, "formation_energy_eV_per_atom": -0.942, "structure_is_from": "the Materials Project"}, {"formula": "LaAu2Ga2", "space_group": "P4/nmm", "share_of_atoms": 0.25, "formation_energy_eV_per_atom": -0.76, "structure_is_from": "Alexandria"}, {"formula": "La2Au6Ga3", "space_group": "R-3c", "share_of_atoms": 0.092, "formation_energy_eV_per_atom": -0.677, "structure_is_by_analogy": true}], "energy_above_that_mixture_meV_per_atom": 67}, "structure": {"cell": {"a": 4.475, "c": 11.209}, "sites": [["La", "2g", 0, 0.5, 0.2312], ["Au", "1a", 0, 0, 0], ["Au", "1b", 0.5, 0.5, 0], ["Au", "2g", 0, 0.5, 0.659], ["Ga", "1c", 0.5, 0.5, 0.5], ["Ga", "2g", 0, 0.5, 0.8809], ["Bi", "1d", 0, 0, 0.5]], "relaxed_in": "r²SCAN", "before_relaxation": {"source": "a calculated one from the Alexandria database", "space_group": "P-4m2", "cell": {"a": 4.522, "c": 11.277}, "sites": [["La", "2g", 0, 0.5, 0.2281], ["Au", "1a", 0, 0, 0], ["Au", "1b", 0.5, 0.5, 0], ["Au", "2g", 0, 0.5, 0.6576], ["Ga", "1c", 0.5, 0.5, 0.5], ["Ga", "2g", 0, 0.5, 0.8799], ["Bi", "1d", 0, 0, 0.5]]}}, "notes_on_the_results": {"notes": ["The formation energy is relative to double hcp La, fcc Au, α-Ga and rhombohedral Bi.", "No lower state came from starting with parallel or opposed spins."]}, "run_times": {"relaxation_and_ground_state": ["The learned potential PET-MAD, first guess at the structure, which DFT may not use (10 atoms): 10 s on 4 vCPUs (AMD EPYC).", "r²SCAN single point, 9 runs: from 16 s (10 atoms, 144 k-points, light settings) to 49 s (20 atoms, 72 k-points, spin-polarised, light settings) on 4 vCPUs (AMD EPYC), summing to 4.3 min.", "r²SCAN single point, 2 runs (20 atoms, 72 k-points, spin-polarised, light settings): 14 to 25 s each on 16 vCPUs (AMD EPYC).", "r²SCAN relaxation (10 atoms, 196 k-points, 6 steps): 10 s on 16 vCPUs (AMD EPYC).", "r²SCAN single point with band energies (10 atoms, 196 k-points, bands at 121 k-points): 13 s on 16 vCPUs (AMD EPYC).", "r²SCAN single point with density of states (10 atoms, 147 k-points, 1,176-point k-mesh for the density of states): 30 s on 16 vCPUs (Intel Xeon).", "r²SCAN+SOC single point with density of states (10 atoms, 147 k-points, 1,176-point k-mesh for the density of states): 36 s on 16 vCPUs (AMD EPYC).", "Together these used 52 vCPU-minutes."]}}